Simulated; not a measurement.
{"formula": "CuC8H16S4Br", "space_group": "I4", "property": "phonon spectrum", "method": {"name": "harmonic phonons by finite displacements in r²SCAN+rVV10", "program": "Our DFT code for the forces and phonopy 4.13 for the interpolation, with our own scripts for the force constants and sums", "known_error": "In our tests of r²SCAN, 11 of 136 crystals with a measured structure had an imaginary mode, and in 7 crystals whose lowest mode was at 20i to 73i cm⁻¹, VASP's lay within 9 cm⁻¹ of it."}, "notes": ["The force constants are from frozen waves at 4 distinct wavevectors, on a superlattice that is at least 14 Å across.", "The LO–TO splitting is from Born charges and ε∞ found by perturbation theory in our DFT code with r²SCAN.", "The zone's boundary is listed only where a wave doubles the cell.", "The low modes, which move whole molecules or free atoms against one another, weren't tested against measurement.", "The dispersion's lines are in the reciprocal axes of the conventional cell, and run from Γ up to the wave that doubles the primitive cell. A point with * is interpolated, which is least sure for the lowest branches, and can make a real mode imaginary. At ζ = 0 the longitudinal modes have their shift for that direction.", "A negative frequency is an imaginary one.", "Wavevectors q are in the reciprocal axes of the conventional cell.", "The remaining notes are on the crystal's structure and ground state.", "r²SCAN binds monovalent Cu in halides too weakly against divalent Cu and the metal, by 0.3 to 0.5 eV for each Cu atom in our tests against measurement. So it makes the real CuCl, CuBr and CuI unstable, and halides with less Cu too stable.", "r²SCAN+rVV10 puts Cu's and Ag's filled d levels too high, so such a compound's gap is typically 0.6 to 1.1 eV too narrow, and can close."], "caution": "Some of these results are doubtful; see the notes after them.", "values": {"has_imaginary_modes": true, "most_imaginary_frequency_cm-1": -62, "most_imaginary_at": "q = (1/2, 1/2, 0)", "highest_frequency_cm-1": 3100, "optical_frequencies_at_gamma_cm-1": [-55, 52, 52, 84, 84, 84, 99, 108, 118, 118, 156, 158, 183, 191, 191, 212, 212, 236, 244, 268, 280, 280, 320, 400, 451, 451, 477, 649, 651, 651, 658, 684, 692, 692, 702, 834, 863, 863, 882, 928, 928, 932, 940, 1008, 1014, 1014, 1025, 1124, 1127, 1127, 1132, 1179, 1179, 1183, 1209, 1258, 1273, 1273, 1288, 1296, 1302, 1302, 1313, 1427, 1428, 1428, 1431, 1436, 1446, 1446, 1461, 3002, 3005, 3005, 3006, 3044, 3044, 3044, 3045, 3066, 3067, 3067, 3068, 3098, 3098, 3098, 3100], "frequencies_at_zone_boundary_cm-1": {"q = (1/2, 1/2, 0)": [-62, 41, 44, 48, 54, 59, 61, 76, 84, 92, 100, 126, 130, 140, 159, 185, 188, 195, 209, 215, 236, 245, 261, 278, 287, 323, 399, 450, 450, 479, 644, 650, 655, 656, 687, 692, 694, 702, 837, 862, 863, 881, 924, 929, 935, 941, 1005, 1015, 1016, 1026, 1122, 1128, 1130, 1131, 1175, 1190, 1192, 1196, 1253, 1276, 1280, 1284, 1297, 1302, 1306, 1309, 1424, 1428, 1430, 1432, 1443, 1443, 1449, 1457, 3002, 3005, 3005, 3007, 3043, 3044, 3045, 3046, 3066, 3067, 3067, 3068, 3098, 3098, 3099, 3100], "q = (1/2, 0, 1/2)": [-56, 42, 44, 52, 57, 63, 68, 74, 82, 98, 99, 112, 125, 146, 160, 184, 193, 195, 209, 212, 238, 244, 261, 282, 283, 322, 398, 450, 452, 479, 647, 652, 652, 656, 687, 691, 693, 702, 836, 862, 864, 881, 926, 931, 935, 939, 1006, 1013, 1016, 1027, 1122, 1127, 1129, 1132, 1176, 1182, 1190, 1202, 1256, 1272, 1278, 1287, 1296, 1303, 1306, 1310, 1424, 1427, 1428, 1431, 1442, 1447, 1449, 1457, 3002, 3005, 3005, 3007, 3044, 3044, 3045, 3046, 3066, 3067, 3067, 3068, 3098, 3098, 3099, 3099], "q = (0, 0, 1)": [-37, 37, 37, 48, 48, 63, 75, 75, 75, 87, 87, 112, 133, 144, 162, 185, 197, 197, 209, 209, 240, 242, 257, 284, 284, 322, 395, 451, 451, 479, 648, 652, 652, 656, 688, 690, 690, 704, 836, 863, 863, 882, 924, 933, 933, 938, 1007, 1012, 1012, 1030, 1125, 1125, 1125, 1132, 1178, 1184, 1184, 1210, 1264, 1269, 1269, 1291, 1293, 1306, 1306, 1310, 1421, 1430, 1430, 1432, 1446, 1446, 1446, 1458, 3002, 3005, 3005, 3007, 3043, 3043, 3045, 3047, 3066, 3067, 3067, 3068, 3098, 3098, 3099, 3099]}, "dispersion_cm-1": {"(ζ, 0, 0)": {"ζ = 0": [-55, 0, 0, 0, 52, 55, 84, 84, 87, 99, 108, 118, 119, 156, 158, 183, 191, 192, 212, 212, 236, 244, 268, 280, 280, 320, 400, 451, 451, 477, 649, 651, 651, 658, 684, 692, 692, 702, 834, 863, 864, 883, 928, 930, 932, 940, 1008, 1014, 1014, 1025, 1124, 1127, 1127, 1132, 1179, 1179, 1183, 1209, 1258, 1273, 1273, 1288, 1296, 1302, 1303, 1313, 1427, 1428, 1429, 1431, 1436, 1446, 1446, 1461, 3002, 3005, 3005, 3006, 3044, 3044, 3044, 3045, 3067, 3067, 3067, 3068, 3098, 3098, 3098, 3100], "ζ = 1/3*": [-57, 23, 30, 42, 53, 61, 70, 72, 88, 98, 100, 118, 129, 150, 157, 184, 192, 194, 210, 212, 237, 245, 263, 280, 282, 322, 399, 450, 451, 478, 647, 651, 652, 657, 685, 691, 693, 702, 835, 862, 864, 882, 926, 929, 935, 940, 1007, 1013, 1015, 1025, 1122, 1127, 1129, 1132, 1177, 1181, 1188, 1205, 1256, 1273, 1277, 1287, 1296, 1303, 1304, 1312, 1425, 1429, 1430, 1431, 1438, 1447, 1448, 1459, 3002, 3005, 3005, 3007, 3044, 3044, 3045, 3046, 3066, 3067, 3067, 3068, 3098, 3098, 3098, 3100], "ζ = 1/2*": [-56, 33, 40, 49, 54, 61, 68, 72, 83, 93, 96, 117, 135, 144, 158, 185, 192, 196, 210, 211, 238, 244, 260, 281, 283, 323, 398, 450, 452, 478, 646, 651, 652, 657, 686, 691, 693, 702, 836, 862, 864, 881, 924, 930, 935, 939, 1006, 1013, 1016, 1027, 1122, 1127, 1130, 1131, 1176, 1183, 1191, 1203, 1256, 1272, 1278, 1287, 1296, 1303, 1305, 1311, 1423, 1429, 1431, 1431, 1440, 1447, 1449, 1457, 3002, 3005, 3005, 3007, 3044, 3044, 3045, 3046, 3066, 3067, 3067, 3068, 3098, 3098, 3098, 3100], "ζ = 1": [-37, 37, 37, 48, 48, 63, 75, 75, 75, 87, 87, 112, 133, 144, 162, 185, 197, 197, 209, 209, 240, 242, 257, 284, 284, 322, 395, 451, 451, 479, 648, 652, 652, 656, 688, 690, 690, 704, 836, 863, 863, 882, 924, 933, 933, 938, 1007, 1012, 1012, 1030, 1125, 1125, 1125, 1132, 1178, 1184, 1184, 1210, 1264, 1269, 1269, 1291, 1293, 1306, 1306, 1310, 1421, 1430, 1430, 1432, 1446, 1446, 1446, 1458, 3002, 3005, 3005, 3007, 3043, 3043, 3045, 3047, 3066, 3067, 3067, 3068, 3098, 3098, 3099, 3099]}, "(ζ, ζ, 0)": {"ζ = 0": [-55, 0, 0, 0, 52, 55, 84, 84, 87, 99, 108, 118, 119, 156, 158, 183, 191, 192, 212, 212, 236, 244, 268, 280, 280, 320, 400, 451, 451, 477, 649, 651, 651, 658, 684, 692, 692, 702, 834, 863, 864, 883, 928, 930, 932, 940, 1008, 1014, 1014, 1025, 1124, 1127, 1127, 1132, 1179, 1179, 1183, 1209, 1258, 1273, 1273, 1288, 1296, 1302, 1303, 1313, 1427, 1428, 1429, 1431, 1436, 1446, 1446, 1461, 3002, 3005, 3005, 3006, 3044, 3044, 3044, 3045, 3067, 3067, 3067, 3068, 3098, 3098, 3098, 3100], "ζ = 1/4*": [-59, 24, 29, 44, 53, 62, 65, 78, 89, 94, 103, 121, 127, 149, 157, 184, 190, 195, 210, 213, 237, 245, 264, 279, 284, 322, 399, 450, 451, 478, 646, 650, 653, 657, 686, 692, 693, 702, 836, 863, 864, 882, 926, 929, 935, 940, 1006, 1014, 1015, 1025, 1122, 1127, 1129, 1132, 1176, 1183, 1188, 1204, 1255, 1275, 1277, 1286, 1296, 1302, 1304, 1312, 1425, 1429, 1429, 1431, 1438, 1446, 1448, 1459, 3002, 3005, 3005, 3007, 3044, 3044, 3045, 3046, 3066, 3067, 3067, 3068, 3098, 3098, 3098, 3100], "ζ = 1/2": [-62, 41, 44, 48, 54, 59, 61, 76, 84, 92, 100, 126, 130, 140, 159, 185, 188, 195, 209, 215, 236, 245, 261, 278, 287, 323, 399, 450, 450, 479, 644, 650, 655, 656, 687, 692, 694, 702, 837, 862, 863, 881, 924, 929, 935, 941, 1005, 1015, 1016, 1026, 1122, 1128, 1130, 1131, 1175, 1190, 1192, 1196, 1253, 1276, 1280, 1284, 1297, 1302, 1306, 1309, 1424, 1428, 1430, 1432, 1443, 1443, 1449, 1457, 3002, 3005, 3005, 3007, 3043, 3044, 3045, 3046, 3066, 3067, 3067, 3068, 3098, 3098, 3099, 3100]}, "(0, 0, ζ)": {"ζ = 0": [-55, 0, 0, 0, 52, 52, 84, 84, 84, 99, 109, 118, 118, 158, 163, 183, 191, 191, 212, 212, 236, 244, 269, 280, 280, 320, 400, 451, 451, 477, 649, 651, 651, 658, 684, 692, 692, 702, 835, 863, 863, 883, 928, 928, 933, 940, 1009, 1014, 1014, 1025, 1124, 1127, 1127, 1133, 1179, 1179, 1183, 1209, 1259, 1273, 1273, 1288, 1296, 1302, 1302, 1313, 1427, 1428, 1428, 1431, 1436, 1446, 1446, 1462, 3002, 3005, 3005, 3007, 3044, 3044, 3044, 3045, 3067, 3067, 3067, 3068, 3098, 3098, 3098, 3100], "ζ = 1/2*": [-49, 30, 33, 49, 53, 61, 77, 79, 79, 88, 107, 117, 121, 146, 162, 184, 193, 195, 209, 212, 239, 243, 263, 282, 283, 321, 397, 451, 451, 478, 649, 650, 653, 657, 686, 690, 691, 703, 835, 862, 864, 882, 930, 930, 932, 938, 1008, 1012, 1014, 1027, 1124, 1124, 1128, 1132, 1180, 1181, 1183, 1209, 1261, 1269, 1274, 1290, 1295, 1305, 1305, 1311, 1424, 1426, 1429, 1430, 1443, 1446, 1448, 1460, 3002, 3005, 3005, 3007, 3044, 3044, 3045, 3046, 3066, 3067, 3067, 3068, 3098, 3098, 3099, 3099], "ζ = 1": [-37, 37, 37, 48, 48, 63, 75, 75, 75, 87, 87, 112, 133, 144, 162, 185, 197, 197, 209, 209, 240, 242, 257, 284, 284, 322, 395, 451, 451, 479, 648, 652, 652, 656, 688, 690, 690, 704, 836, 863, 863, 882, 924, 933, 933, 938, 1007, 1012, 1012, 1030, 1125, 1125, 1125, 1132, 1178, 1184, 1184, 1210, 1264, 1269, 1269, 1291, 1293, 1306, 1306, 1310, 1421, 1430, 1430, 1432, 1446, 1446, 1446, 1458, 3002, 3005, 3005, 3007, 3043, 3043, 3045, 3047, 3066, 3067, 3067, 3068, 3098, 3098, 3099, 3099]}}, "density_of_states": {"bin_width_cm-1": 200, "percent_of_modes": [19, 10, 3, 9, 9, 12, 10, 9, 0, 0, 0, 0, 0, 0, 0, 18], "percent_imaginary": 1.1}, "mean_frequency_cm-1": null, "zero_point_energy_meV_per_atom": null, "vibrational_entropy_J_per_K_mol_atoms": null, "isochoric_heat_capacity_J_per_K_mol_atoms": null}, "structure": {"cell": {"a": 8.629, "c": 8.153}, "sites": [["Cu", "2a", 0, 0, 0.0127], ["C", "8c", 0.118, 0.3185, 0.2223], ["C", "8c", 0.1832, 0.7865, 0.285], ["H", "8c", 0.0864, 0.3935, 0.3248], ["H", "8c", 0.1165, 0.8493, 0.3779], ["H", "8c", 0.1112, 0.6855, 0.6369], ["H", "8c", 0.1793, 0.2708, 0.8377], ["S", "8c", 0.057, 0.7363, 0.1151], ["Br", "2a", 0, 0, 0.7102]], "relaxed_in": "r²SCAN+rVV10", "starting_structure": "a measured one from the Crystallography Open Database"}, "ground_state": {"method": "r²SCAN+rVV10", "program": "our DFT code", "energy_above_hull_meV_per_atom": 66, "magnetic_order": "none"}, "notes_on_the_results": {"notes": ["There are imaginary modes at 4 of the 4 wavevectors that were calculated. The lowest calculated mode is 62i cm⁻¹ at q = (1/2, 1/2, 0). It has 89% of its kinetic energy on S, and moves the atoms mostly perpendicular to c. S moves furthest. So the crystal would distort at 0 K, unless zero-point motion prevents it. Heat can make such a structure stable, which harmonic phonons can't show.", "The optical frequencies at Γ are without the shift of the longitudinal modes, which takes none above the highest.", "The sums over the modes don't count as values, since they need every mode to be real. With every imaginary mode, which is 1.1% of all, taken as a real one of the same size, the sums over the zone give a mean frequency of 1136 cm⁻¹, a zero-point energy of 211.2 meV per atom, and at 298 K an entropy of 12.3 and a heat capacity of 9.9 J/(K·mol of atoms). The lowest gap in the spectrum runs from 163 to 183 cm⁻¹."]}, "run_times": {"this_property": ["Our DFT code, r²SCAN+rVV10 single point (30 atoms, 4×4×4 k-mesh): 31 s on 4 vCPUs (Intel Xeon).", "Our DFT code, r²SCAN+rVV10 single point, 205 runs: from 9 s (30 atoms, 4×4×4 k-mesh) to 46 s (60 atoms, 32 k-points) on 16 vCPUs, summing to 77 min.", "Our DFT code, r²SCAN DFPT permittivity and Born charges with their ground state (30 atoms, 4×4×4 k-mesh, further k-points of its own for the field's response): 15 s on 16 vCPUs (Intel Xeon).", "phonopy, phonon spectrum and thermal properties from given force constants (30 atoms): 9 s on 4 vCPUs (AMD EPYC).", "phonopy, phonon density of states from given force constants (30 atoms): 4 s on 4 vCPUs (AMD EPYC).", "phonopy, phonon dispersion from given force constants (30 atoms): 2 s on 4 vCPUs (AMD EPYC).", "Together these used 21 vCPU-hours."]}}